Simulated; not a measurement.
{"material": "In₀.₀₆₂₅Al₀.₃₁₂₅Ga₀.₆₂₅N/GaN on GaN(0001)", "family": "junctions of wurtzite nitrides and oxides", "design": {"substrate": "GaN", "face": "0001", "first": "In0.0625Al0.3125Ga0.625N", "second": "GaN"}, "junction": "In₀.₀₆₂₅Al₀.₃₁₂₅Ga₀.₆₂₅N/GaN on GaN(0001)", "substrate": "GaN", "face": "0001", "method": "VASP. Each layer is strained to the substrate's lattice and relaxed in r²SCAN+rVV10. Its band edges are HSE06's, plus the shift that spin–orbit coupling gives the valence edge in r²SCAN. A superlattice of the two, relaxed in r²SCAN, lines them up. An alloy's conduction edge is the centre of its lowest unfolded valley.", "check_against_measurements": {"summary": "Against ten measured wurtzite junctions, all with GaN or ZnO as one side, changes in the barrier for holes were worse than predicting none. That comes from ScAlN on GaN, which missed a second-hand value (Jin et al., 2020, as quoted by Lonergan et al., 2026) by 0.79 eV. Our DFT code gives the same barrier within 0.01, and the cause is unchecked. Scandium was left out of these rules after that was seen. The other nine missed by 0.07 on average, where their measured barriers average only 0.11 and none is over 0.25, so they miss the bar too. Of four barriers for electrons, two came out at about half the measured value, and one at over twice it. Larger barriers are unchecked, and the gaps weren't scored.", "properties": {"barrier for electrons": {"bar": "missed, with only four measured junctions against the six needed, which were 0.18 eV off on barriers that average 0.33", "least_change_taken_as_resolved": "0.35 eV"}, "barrier for holes": {"bar": "missed, with an error in a change of 0.25 eV, or 0.09 without one junction with scandium, where predicting no change has 0.17 and the bar is half of that", "least_change_taken_as_resolved": "0.35 eV"}}, "failed": {"barrier for holes, counting one junction with scandium, which was then left out of the family": "an error in a change of 0.25 eV, against a bar of 0.09 and 0.17 for predicting no change"}}, "limits": "The atoms are at rest and the interfaces abrupt. Each layer is taken as coherent and uniform, whether or not it could be grown so. This method's gaps are mostly too small, by up to about 0.3 eV in cubic III–V compounds, 0.5 in cubic II–VI ones and 0.9 in ZnO, so it can close a narrow gap that is really open. On this polar face the layers' polarisation gives them fields. The barriers are the steps at the interfaces, without those. An alloy's small cell can split its top valence bands without any strain, which lifts its valence edge. The small cell also mixes the valleys, so the conduction edge can lie 0.3 eV above the cell's lowest level, and is then uncertain by about 0.1. The line-up is the mean over two cuts of the alloy's cell, of which the first is shown.", "definition": "A barrier is the step in energy that a carrier meets in passing from the first layer into the second, as the mean of the superlattice's two interfaces. For electrons it is the second layer's conduction edge less the first's, and for holes the first layer's valence edge less the second's.", "barriers_eV": {"HSE06": {"electrons": -0.165, "holes": -0.083}, "HSE06 with spin–orbit coupling": {"electrons": -0.165, "holes": -0.084}}, "alignment_as_calculated": "of type I, with both carriers in the second layer, though its smaller barrier is near enough to zero for the method's error to change the type", "fields_along_0001_in_the_superlattices_layers_MV_per_cm": [1.1, -0.5], "first_layer": {"material": "In0.0625Al0.3125Ga0.625N", "cell": "one special quasirandom structure of 32 atoms", "unstrained_a_by_Vegards_law_A": 3.179, "mean_strain_in_plane_percent": 0.09, "strain_along_growth_axis_percent": 0.2, "mean_tensile_stress_in_plane_GPa": 0.6, "mean_bond_lengths_A": {"Al–N": 1.906, "Ga–N": 1.95, "In–N": 2.089}, "band_gap_eV": {"HSE06": 3.472, "HSE06 with spin–orbit coupling": 3.471}, "HSE06_valleys_above_conduction_edge_eV": {"Γ": [0.0], "U": [1.9, 1.89, 1.91], "K": [2.63], "M": [2.78, 2.75, 2.79]}, "r2SCAN_splitting_of_top_two_valence_bands_by_strain_and_the_cells_low_symmetry_eV": 0.034, "structure_before_relaxing": {"cell_A": [[6.364, 0.0, 0.0], [-3.182, 5.511, 0.0], [0.0, 0.0, 10.29]], "symbols": ["Al", "N", "Ga", "N", "Al", "N", "Ga", "N", "Ga", "N", "Ga", "N", "Al", "N", "Ga", "N", "Ga", "N", "In", "N", "Ga", "N", "Al", "N", "Ga", "N", "Ga", "N", "Al", "N", "Ga", "N"], "positions_A": [[0.0, 1.837, 1.286], [0.0, 1.837, 3.216], [1.591, 0.919, 3.859], [1.591, 0.919, 0.643], [0.0, 1.837, 6.431], [0.0, 1.837, 8.361], [1.591, 0.919, 9.004], [1.591, 0.919, 5.788], [-1.591, 4.593, 1.286], [-1.591, 4.593, 3.216], [0.0, 3.674, 3.859], [0.0, 3.674, 0.643], [-1.591, 4.593, 6.431], [-1.591, 4.593, 8.361], [0.0, 3.674, 9.004], [0.0, 3.674, 5.788], [3.182, 1.837, 1.286], [3.182, 1.837, 3.216], [4.773, 0.919, 3.859], [4.773, 0.919, 0.643], [3.182, 1.837, 6.431], [3.182, 1.837, 8.361], [4.773, 0.919, 9.004], [4.773, 0.919, 5.788], [1.591, 4.593, 1.286], [1.591, 4.593, 3.216], [3.182, 3.674, 3.859], [3.182, 3.674, 0.643], [1.591, 4.593, 6.431], [1.591, 4.593, 8.361], [3.182, 3.674, 9.004], [3.182, 3.674, 5.788]]}, "structure_after_relaxing": {"cell_A": [[6.364, 0.0, 0.0], [-3.182, 5.511, 0.0], [0.0, 0.0, 10.317]], "symbols": ["Al", "N", "Ga", "N", "Al", "N", "Ga", "N", "Ga", "N", "Ga", "N", "Al", "N", "Ga", "N", "Ga", "N", "In", "N", "Ga", "N", "Al", "N", "Ga", "N", "Ga", "N", "Al", "N", "Ga", "N"], "positions_A": [[0.009, 1.844, 1.233], [0.091, 1.895, 3.112], [1.579, 0.935, 3.863], [1.555, 0.925, 0.645], [0.009, 1.843, 6.492], [-0.024, 1.821, 8.38], [1.585, 0.907, 9.015], [1.55, 0.907, 5.845], [-1.586, 4.593, 1.286], [-1.589, 4.592, 3.252], [0.011, 3.66, 3.874], [-0.01, 3.64, 0.635], [-1.59, 4.593, 6.425], [-1.587, 4.594, 8.32], [-0.006, 3.675, 9.004], [0.006, 3.667, 5.869], [3.174, 1.841, 1.234], [3.088, 1.892, 3.177], [4.782, 0.924, 3.892], [4.812, 0.938, 0.608], [3.167, 1.842, 6.493], [3.211, 1.817, 8.44], [4.784, 0.915, 9.006], [4.809, 0.898, 6.008], [1.588, 4.583, 1.236], [1.587, 4.486, 3.172], [3.169, 3.673, 3.875], [3.195, 3.684, 0.626], [1.588, 4.581, 6.491], [1.59, 4.623, 8.384], [3.191, 3.684, 9.004], [3.173, 3.712, 5.855]]}}, "second_layer": {"material": "GaN", "cell": "four atoms", "unstrained_a_by_Vegards_law_A": 3.182, "mean_strain_in_plane_percent": 0.0, "strain_along_growth_axis_percent": -0.0, "mean_tensile_stress_in_plane_GPa": 0.0, "mean_bond_lengths_A": {"Ga–N": 1.947}, "band_gap_eV": {"HSE06": 3.224, "HSE06 with spin–orbit coupling": 3.223}, "HSE06_valleys_above_conduction_edge_eV": {"Γ": [-0.0], "U": [2.18, 2.18, 2.18], "K": [3.11], "M": [3.15, 3.15, 3.15]}, "r2SCAN_splitting_of_top_two_valence_bands_eV": 0.004, "structure_before_relaxing": {"cell_A": [[3.182, 0.0, 0.0], [-1.591, 2.756, 0.0], [0.0, 0.0, 5.181]], "symbols": ["Ga", "N", "Ga", "N"], "positions_A": [[0.0, 1.837, 1.295], [0.0, 1.837, 3.238], [1.591, 0.919, 3.886], [1.591, 0.919, 0.648]]}, "structure_after_relaxing": {"cell_A": [[3.182, 0.0, 0.0], [-1.591, 2.756, 0.0], [0.0, 0.0, 5.181]], "symbols": ["Ga", "N", "Ga", "N"], "positions_A": [[0.0, 1.837, 1.291], [0.0, 1.837, 3.243], [1.591, 0.919, 3.881], [1.591, 0.919, 0.652]]}}, "superlattice_before_relaxing": {"cell_A": [[6.364, 0.0, 0.0], [-3.182, 5.511, 0.0], [0.0, 0.0, 31.018]], "symbols": ["Al", "N", "Ga", "N", "Al", "N", "Ga", "N", "Ga", "N", "Ga", "N", "Al", "N", "Ga", "N", "Ga", "N", "In", "N", "Ga", "N", "Al", "N", "Ga", "N", "Ga", "N", "Al", "N", "Ga", "N", "Al", "N", "Ga", "N", "Ga", "N", "Ga", "N", "Ga", "N", "In", "N", "Ga", "N", "Ga", "N", "Ga", "N", "Ga", "N", "Ga", "N", "Ga", "N", "Ga", "N", "Ga", "N", "Ga", "N", "Ga", "N", "Ga", "N", "Ga", "N", "Ga", "N", "Ga", "N", "Ga", "N", "Ga", "N", "Ga", "N", "Ga", "N", "Ga", "N", "Ga", "N", "Ga", "N", "Ga", "N", "Ga", "N", "Ga", "N", "Ga", "N", "Ga", "N"], "positions_A": [[0.009, 1.844, 1.233], [0.091, 1.895, 3.112], [1.579, 0.935, 3.863], [1.555, 0.925, 0.645], [0.009, 1.843, 6.492], [-0.024, 1.821, 8.38], [1.585, 0.907, 9.015], [1.55, 0.907, 5.845], [-1.586, 4.593, 1.286], [-1.589, 4.592, 3.252], [0.011, 3.66, 3.874], [-0.01, 3.64, 0.635], [-1.59, 4.593, 6.425], [-1.587, 4.594, 8.32], [-0.006, 3.675, 9.004], [0.006, 3.667, 5.869], [3.174, 1.841, 1.234], [3.088, 1.892, 3.177], [4.782, 0.924, 3.892], [4.812, 0.938, 0.608], [3.167, 1.842, 6.493], [3.211, 1.817, 8.44], [4.784, 0.915, 9.006], [4.809, 0.898, 6.008], [1.588, 4.583, 1.236], [1.587, 4.486, 3.172], [3.169, 3.673, 3.875], [3.195, 3.684, 0.626], [1.588, 4.581, 6.491], [1.59, 4.623, 8.384], [3.191, 3.684, 9.004], [3.173, 3.712, 5.855], [0.009, 1.844, 11.55], [0.091, 1.895, 13.429], [1.579, 0.935, 14.18], [1.555, 0.925, 10.962], [-1.586, 4.593, 11.603], [-1.589, 4.592, 13.569], [0.011, 3.66, 14.191], [-0.01, 3.64, 10.952], [3.174, 1.841, 11.551], [3.088, 1.892, 13.494], [4.782, 0.924, 14.209], [4.812, 0.938, 10.925], [1.588, 4.583, 11.553], [1.587, 4.486, 13.488], [3.169, 3.673, 14.192], [3.195, 3.684, 10.943], [0.0, 1.837, 16.766], [-0.0, 1.837, 18.718], [1.591, 0.919, 19.356], [1.591, 0.919, 16.127], [0.0, 1.837, 21.947], [-0.0, 1.837, 23.899], [1.591, 0.919, 24.537], [1.591, 0.919, 21.308], [0.0, 1.837, 27.128], [-0.0, 1.837, 29.08], [1.591, 0.919, 29.718], [1.591, 0.919, 26.489], [-1.591, 4.593, 16.766], [-1.591, 4.593, 18.718], [-0.0, 3.674, 19.356], [0.0, 3.674, 16.127], [-1.591, 4.593, 21.947], [-1.591, 4.593, 23.899], [-0.0, 3.674, 24.537], [0.0, 3.674, 21.308], [-1.591, 4.593, 27.128], [-1.591, 4.593, 29.08], [-0.0, 3.674, 29.718], [0.0, 3.674, 26.489], [3.182, 1.837, 16.766], [3.182, 1.837, 18.718], [4.773, 0.919, 19.356], [4.773, 0.919, 16.127], [3.182, 1.837, 21.947], [3.182, 1.837, 23.899], [4.773, 0.919, 24.537], [4.773, 0.919, 21.308], [3.182, 1.837, 27.128], [3.182, 1.837, 29.08], [4.773, 0.919, 29.718], [4.773, 0.919, 26.489], [1.591, 4.593, 16.766], [1.591, 4.593, 18.718], [3.182, 3.674, 19.356], [3.182, 3.674, 16.127], [1.591, 4.593, 21.947], [1.591, 4.593, 23.899], [3.182, 3.674, 24.537], [3.182, 3.674, 21.308], [1.591, 4.593, 27.128], [1.591, 4.593, 29.08], [3.182, 3.674, 29.718], [3.182, 3.674, 26.489]]}, "superlattice_after_relaxing": {"cell_A": [[6.364, 0.0, 0.0], [-3.182, 5.511, 0.0], [0.0, 0.0, 31.018]], "symbols": ["Al", "N", "Ga", "N", "Al", "N", "Ga", "N", "Ga", "N", "Ga", "N", "Al", "N", "Ga", "N", "Ga", "N", "In", "N", "Ga", "N", "Al", "N", "Ga", "N", "Ga", "N", "Al", "N", "Ga", "N", "Al", "N", "Ga", "N", "Ga", "N", "Ga", "N", "Ga", "N", "In", "N", "Ga", "N", "Ga", "N", "Ga", "N", "Ga", "N", "Ga", "N", "Ga", "N", "Ga", "N", "Ga", "N", "Ga", "N", "Ga", "N", "Ga", "N", "Ga", "N", "Ga", "N", "Ga", "N", "Ga", "N", "Ga", "N", "Ga", "N", "Ga", "N", "Ga", "N", "Ga", "N", "Ga", "N", "Ga", "N", "Ga", "N", "Ga", "N", "Ga", "N", "Ga", "N"], "positions_A": [[0.015, 1.849, 1.248], [0.095, 1.896, 3.119], [1.578, 0.932, 3.868], [1.555, 0.93, 0.644], [0.007, 1.841, 6.48], [-0.025, 1.82, 8.36], [1.584, 0.906, 8.99], [1.549, 0.904, 5.84], [-1.59, 4.594, 1.282], [-1.591, 4.592, 3.248], [0.008, 3.661, 3.876], [-0.01, 3.639, 0.639], [-1.59, 4.591, 6.417], [-1.586, 4.592, 8.303], [-0.005, 3.673, 8.982], [0.005, 3.666, 5.861], [3.163, 1.846, 1.255], [3.084, 1.893, 3.188], [4.782, 0.924, 3.885], [4.806, 0.94, 0.675], [3.168, 1.839, 6.479], [3.212, 1.815, 8.419], [4.785, 0.913, 8.984], [4.81, 0.896, 5.995], [1.586, 4.574, 1.25], [1.586, 4.483, 3.178], [3.17, 3.674, 3.878], [3.19, 3.68, 0.624], [1.588, 4.581, 6.478], [1.589, 4.622, 8.365], [3.191, 3.682, 8.98], [3.174, 3.712, 5.849], [0.01, 1.841, 11.521], [0.091, 1.889, 13.397], [1.584, 0.932, 14.14], [1.556, 0.924, 10.931], [-1.586, 4.592, 11.568], [-1.59, 4.592, 13.528], [0.009, 3.659, 14.142], [-0.008, 3.638, 10.926], [3.176, 1.839, 11.518], [3.092, 1.888, 13.452], [4.782, 0.923, 14.18], [4.814, 0.936, 10.895], [1.591, 4.582, 11.524], [1.59, 4.487, 13.456], [3.174, 3.668, 14.149], [3.195, 3.682, 10.913], [0.016, 1.846, 16.807], [0.01, 1.843, 18.752], [1.592, 0.914, 19.383], [1.587, 0.924, 16.111], [-0.001, 1.838, 21.961], [0.0, 1.839, 23.911], [1.592, 0.922, 24.547], [1.592, 0.917, 21.331], [-0.0, 1.838, 27.13], [-0.001, 1.838, 29.077], [1.588, 0.917, 29.713], [1.592, 0.922, 26.496], [-1.591, 4.593, 16.752], [-1.59, 4.594, 18.717], [-0.004, 3.677, 19.382], [0.003, 3.668, 16.112], [-1.59, 4.594, 21.969], [-1.59, 4.594, 23.917], [0.002, 3.676, 24.547], [-0.002, 3.677, 21.331], [-1.589, 4.596, 27.126], [-1.589, 4.596, 29.072], [-0.005, 3.675, 29.71], [0.002, 3.676, 26.496], [3.164, 1.845, 16.801], [3.172, 1.843, 18.748], [4.772, 0.919, 19.362], [4.773, 0.918, 16.291], [3.184, 1.838, 21.961], [3.184, 1.839, 23.911], [4.774, 0.92, 24.548], [4.774, 0.92, 21.318], [3.184, 1.837, 27.134], [3.183, 1.835, 29.085], [4.776, 0.923, 29.729], [4.773, 0.92, 26.496], [1.59, 4.572, 16.801], [1.591, 4.582, 18.748], [3.186, 3.677, 19.38], [3.178, 3.671, 16.116], [1.592, 4.596, 21.961], [1.592, 4.595, 23.911], [3.182, 3.676, 24.549], [3.185, 3.677, 21.329], [1.591, 4.597, 27.134], [1.589, 4.598, 29.085], [3.186, 3.678, 29.703], [3.181, 3.675, 26.5]]}, "run_times": ["r²SCAN+rVV10 relaxation of a strained layer in VASP, 2 runs (4 to 32 atoms): 84 to 1,830 s each on 16 vCPUs (AMD EPYC, Intel Xeon).", "r²SCAN and HSE06 levels of a strained layer in VASP, 2 runs (4 to 32 atoms): 319 to 2,376 s each on 16 vCPUs (AMD EPYC).", "r²SCAN levels of a strained layer, without and with spin–orbit coupling, in VASP, 2 runs (4 to 32 atoms): 88 to 722 s each on 16 vCPUs (AMD EPYC).", "r²SCAN relaxation of the superlattice in VASP, 2 runs (96 atoms): 1,481 to 1,983 s each on 60 vCPUs (AMD EPYC)."]}